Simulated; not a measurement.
{"material": "amorphous Al₀.₅Ca₀.₅O₀.₇₆N₀.₃₃ on 4H-SiC", "family": "amorphous insulators on GaN and silicon carbide", "design": {"channel": "4H-SiC", "host": "Al", "guest": "Ca", "share": 0.5, "nitrogen": 0.3}, "what": "one periodic stack of amorphous Al₀.₅Ca₀.₅O₀.₇₆N₀.₃₃ and 4H-SiC(0001), with two interfaces", "formula": "Al28Ca28C120H24N22O49Si120", "method": "Quenched from the melt with the learned potential PET-MAD, and partly relaxed in r²SCAN with the channel's inner planes held. The barriers use this stack's line-up, HSE06 edges for the channel, and dielectric-dependent PBE0 edges for the vibrating glass. The channel is two mirrored halves, whose backs are capped with hydrogen and face each other across a gap.", "check_against_measurements": {"summary": "Barriers for holes were compared with 18 photoemission values from three groups, mostly of simple oxides on GaN. A change of insulator within one group's values was 0.63 eV off, against 1.03 eV for predicting no change, but among the metal oxides alone it was hardly better than predicting no change. Barriers for electrons failed the same check (1.6 eV off, no better than no change), and oxynitrides, the interface's own dipole and the other properties are unchecked.", "properties": {"barrier for holes": {"bar": "missed, with an error in a change of 0.63 eV, where 0.5 was allowed and predicting no change gives 1.03", "least_change_taken_as_resolved": "0.65 eV"}}, "failed": {"barrier for electrons": "an error in a change of 1.63 eV, against a bar of 0.50 and 1.60 for predicting no change"}}, "known_limit": "Against 12 measured cases on GaN and SiC, ten of this method's conduction edges were within about 0.8 eV, as often high as low. MgO's was about 3 eV too low, and that of an oxide of Al and Ti 1.5 eV too high. So a change in the barrier for electrons between insulators was no better than predicting none.", "caveats": ["By our own rule, a cell is partly crystallised if its cations' strongest Bragg peak is over half a perfect crystal's. Glassy ones have 0.15 to 0.4 of it, and some lie between.", "The hybrid's gaps of these glasses can miss those of real films by about 2 eV either way. Silica's is 9.9 eV against a measured 8.9 (Afanas'ev and Stesmans, 2000), and MgO's barriers on GaN are 2.3 eV for holes and 0.1 for electrons, against a measured 1.2 and 2.8 (Supardan and colleagues, 2019)."], "against_photoemission": "This very pair wasn't compared. In the check's Al₂O₃ on 4H-SiC, the insulator's conduction edge over the channel's valence edge is 0.82 eV below one group's measured value, and the barrier for holes is 0.71 eV above one group's measured value. In the check's Al₂Hf₂O₇ on 4H-SiC, the insulator's conduction edge over the channel's valence edge is 0.24 eV below one group's measured value, and the barrier for holes is 1.01 eV above one group's measured value. Nitrogen moves the valence edge, and this design may miss by another amount.", "quench_ps": 13.8, "partly_crystallised": false, "strongest_bragg_peak_of_the_cations": 0.17, "barriers_ev": {"electrons": -0.041, "holes": 1.256}, "r2scan_gap_at_one_k_point_ev": 1.174, "largest_force_left_ev_angstrom": 0.098, "structure_from_learned_potential": {"lattice_angstrom": [[9.228, 5.328, 0.0], [-9.228, 5.328, 0.0], [0.0, 0.0, 47.328]], "sites_fractional": [["Si", 0.9989, 0.5021, 0.5811], ["Si", 0.1729, 0.8356, 0.5803], ["Si", 0.002, 0.0038, 0.5803], ["Si", 0.1721, 0.3324, 0.5785], ["Si", 0.3307, 0.6637, 0.5761], ["Si", 0.3357, 0.1666, 0.5789], ["Si", 0.505, 0.4989, 0.577], ["Si", 0.662, 0.8296, 0.5806], ["Si", 0.5048, 0.0011, 0.5805], ["Si", 0.6655, 0.3353, 0.5801], ["Si", 0.8323, 0.6686, 0.5804], ["Si", 0.8335, 0.167, 0.5714], ["C", 0.1638, 0.6653, 0.5654], ["C", 0.338, 0.0017, 0.5662], ["C", 0.1674, 0.1661, 0.5655], ["C", 0.3346, 0.4972, 0.5645], ["C", 0.4996, 0.8328, 0.5655], ["C", 0.5006, 0.3315, 0.5649], ["C", 0.6678, 0.6684, 0.5653], ["C", 0.8323, 0.9981, 0.5665], ["C", 0.6683, 0.1692, 0.5655], ["C", 0.8337, 0.501, 0.5665], ["C", 0.0029, 0.8369, 0.5673], ["C", 0.0038, 0.3349, 0.5671], ["Si", 0.1654, 0.6668, 0.5259], ["Si", 0.3339, 0.9999, 0.5263], ["Si", 0.1671, 0.1663, 0.5257], ["Si", 0.3337, 0.4991, 0.5251], ["Si", 0.4998, 0.8332, 0.5259], ["Si", 0.5002, 0.3329, 0.5255], ["Si", 0.6668, 0.667, 0.5258], ["Si", 0.8329, 0.9985, 0.5255], ["Si", 0.666, 0.1671, 0.5252], ["Si", 0.8335, 0.5008, 0.5265], ["Si", 0.0009, 0.8341, 0.5268], ["Si", 0.0013, 0.3347, 0.5255], ["C", 0.1667, 0.5, 0.5126], ["C", 0.3333, 0.8333, 0.5126], ["C", 0.1667, 1.0, 0.5126], ["C", 0.3333, 0.3333, 0.5126], ["C", 0.5, 0.6667, 0.5126], ["C", 0.5, 0.1667, 0.5126], ["C", 0.6667, 0.5, 0.5126], ["C", 0.8333, 0.8333, 0.5126], ["C", 0.6667, 1.0, 0.5126], ["C", 0.8333, 0.3333, 0.5126], ["C", 0.0, 0.6667, 0.5126], ["C", 0.0, 0.1667, 0.5126], ["Si", 0.1667, 0.5, 0.4726], ["Si", 0.3333, 0.8333, 0.4726], ["Si", 0.1667, 1.0, 0.4726], ["Si", 0.3333, 0.3333, 0.4726], ["Si", 0.5, 0.6667, 0.4726], ["Si", 0.5, 0.1667, 0.4726], ["Si", 0.6667, 0.5, 0.4726], ["Si", 0.8333, 0.8333, 0.4726], ["Si", 0.6667, 1.0, 0.4726], ["Si", 0.8333, 0.3333, 0.4726], ["Si", 0.0, 0.6667, 0.4726], ["Si", 0.0, 0.1667, 0.4726], ["C", 0.1667, 0.6667, 0.4593], ["C", 0.3333, 0.0, 0.4593], ["C", 0.1667, 0.1667, 0.4593], ["C", 0.3333, 0.5, 0.4593], ["C", 0.5, 0.8333, 0.4593], ["C", 0.5, 0.3333, 0.4593], ["C", 0.6667, 0.6667, 0.4593], ["C", 0.8333, 0.0, 0.4593], ["C", 0.6667, 0.1667, 0.4593], ["C", 0.8333, 0.5, 0.4593], ["C", 0.0, 0.8333, 0.4593], ["C", 0.0, 0.3333, 0.4593], ["Si", 0.1667, 0.6667, 0.4194], ["Si", 0.3333, 0.0, 0.4194], ["Si", 0.1667, 0.1667, 0.4194], ["Si", 0.3333, 0.5, 0.4194], ["Si", 0.5, 0.8333, 0.4194], ["Si", 0.5, 0.3333, 0.4194], ["Si", 0.6667, 0.6667, 0.4194], ["Si", 0.8333, 0.0, 0.4194], ["Si", 0.6667, 0.1667, 0.4194], ["Si", 0.8333, 0.5, 0.4194], ["Si", 0.0, 0.8333, 0.4194], ["Si", 0.0, 0.3333, 0.4194], ["C", 1.0, 0.5, 0.4062], ["C", 0.1667, 0.8333, 0.4062], ["C", 0.0, 0.0, 0.4062], ["C", 0.1667, 0.3333, 0.4062], ["C", 0.3333, 0.6667, 0.4062], ["C", 0.3333, 0.1667, 0.4062], ["C", 0.5, 0.5, 0.4062], ["C", 0.6667, 0.8333, 0.4062], ["C", 0.5, 1.0, 0.4062], ["C", 0.6667, 0.3333, 0.4062], ["C", 0.8333, 0.6667, 0.4062], ["C", 0.8333, 0.1667, 0.4062], ["Si", 1.0, 0.5, 0.3662], ["Si", 0.1667, 0.8333, 0.3662], ["Si", 0.0, 0.0, 0.3662], ["Si", 0.1667, 0.3333, 0.3662], ["Si", 0.3333, 0.6667, 0.3662], ["Si", 0.3333, 0.1667, 0.3662], ["Si", 0.5, 0.5, 0.3662], ["Si", 0.6667, 0.8333, 0.3662], ["Si", 0.5, 1.0, 0.3662], ["Si", 0.6667, 0.3333, 0.3662], ["Si", 0.8333, 0.6667, 0.3662], ["Si", 0.8333, 0.1667, 0.3662], ["C", 0.1667, 0.6667, 0.3529], ["C", 0.3333, 0.0, 0.3529], ["C", 0.1667, 0.1667, 0.3529], ["C", 0.3333, 0.5, 0.3529], ["C", 0.5, 0.8333, 0.3529], ["C", 0.5, 0.3333, 0.3529], ["C", 0.6667, 0.6667, 0.3529], ["C", 0.8333, 0.0, 0.3529], ["C", 0.6667, 0.1667, 0.3529], ["C", 0.8333, 0.5, 0.3529], ["C", 0.0, 0.8333, 0.3529], ["C", 0.0, 0.3333, 0.3529], ["H", 0.1667, 0.6667, 0.3303], ["H", 0.3333, 0.0, 0.3303], ["H", 0.1667, 0.1667, 0.3303], ["H", 0.3333, 0.5, 0.3303], ["H", 0.5, 0.8333, 0.3303], ["H", 0.5, 0.3333, 0.3303], ["H", 0.6667, 0.6667, 0.3303], ["H", 0.8333, 0.0, 0.3303], ["H", 0.6667, 0.1667, 0.3303], ["H", 0.8333, 0.5, 0.3303], ["H", 0.0, 0.8333, 0.3303], ["H", 0.0, 0.3333, 0.3303], ["Si", 0.0024, 0.5086, 0.0017], ["Si", 0.1693, 0.8386, 0.0], ["Si", 0.0029, 0.0075, 0.9979], ["Si", 0.1678, 0.3393, 0.002], ["Si", 0.3348, 0.6728, 0.9981], ["Si", 0.3375, 0.1731, 0.9996], ["Si", 0.5048, 0.5084, 0.996], ["Si", 0.6712, 0.842, 0.9984], ["Si", 0.5014, 0.0074, 0.9979], ["Si", 0.6682, 0.3413, 0.0012], ["Si", 0.8355, 0.673, 0.9998], ["Si", 0.8347, 0.1732, 0.0008], ["C", 0.1701, 0.6734, 0.0135], ["C", 0.3355, 0.0045, 0.0131], ["C", 0.1684, 0.1714, 0.0132], ["C", 0.3367, 0.5063, 0.012], ["C", 0.502, 0.8395, 0.0117], ["C", 0.5013, 0.3412, 0.0129], ["C", 0.6683, 0.6729, 0.0125], ["C", 0.837, 0.0066, 0.0129], ["C", 0.6672, 0.1713, 0.0134], ["C", 0.8354, 0.5073, 0.0138], ["C", 0.0027, 0.8401, 0.0123], ["C", 0.0011, 0.3394, 0.0142], ["Si", 0.1678, 0.6682, 0.0532], ["Si", 0.3341, 0.0007, 0.0529], ["Si", 0.1667, 0.1669, 0.0531], ["Si", 0.3349, 0.5016, 0.0525], ["Si", 0.5003, 0.8345, 0.0522], ["Si", 0.4999, 0.3352, 0.0528], ["Si", 0.6663, 0.6674, 0.0524], ["Si", 0.8339, 0.0007, 0.0528], ["Si", 0.6661, 0.1666, 0.0531], ["Si", 0.8334, 0.5014, 0.0535], ["Si", 0.0004, 0.8349, 0.0527], ["Si", 0.9999, 0.3339, 0.0537], ["C", 0.1667, 0.5, 0.0664], ["C", 0.3333, 0.8333, 0.0664], ["C", 0.1667, 1.0, 0.0664], ["C", 0.3333, 0.3333, 0.0664], ["C", 0.5, 0.6667, 0.0664], ["C", 0.5, 0.1667, 0.0664], ["C", 0.6667, 0.5, 0.0664], ["C", 0.8333, 0.8333, 0.0664], ["C", 0.6667, 1.0, 0.0664], ["C", 0.8333, 0.3333, 0.0664], ["C", 0.0, 0.6667, 0.0664], ["C", 0.0, 0.1667, 0.0664], ["Si", 0.1667, 0.5, 0.1064], ["Si", 0.3333, 0.8333, 0.1064], ["Si", 0.1667, 1.0, 0.1064], ["Si", 0.3333, 0.3333, 0.1064], ["Si", 0.5, 0.6667, 0.1064], ["Si", 0.5, 0.1667, 0.1064], ["Si", 0.6667, 0.5, 0.1064], ["Si", 0.8333, 0.8333, 0.1064], ["Si", 0.6667, 1.0, 0.1064], ["Si", 0.8333, 0.3333, 0.1064], ["Si", 0.0, 0.6667, 0.1064], ["Si", 0.0, 0.1667, 0.1064], ["C", 0.1667, 0.6667, 0.1197], ["C", 0.3333, 0.0, 0.1197], ["C", 0.1667, 0.1667, 0.1197], ["C", 0.3333, 0.5, 0.1197], ["C", 0.5, 0.8333, 0.1197], ["C", 0.5, 0.3333, 0.1197], ["C", 0.6667, 0.6667, 0.1197], ["C", 0.8333, 0.0, 0.1197], ["C", 0.6667, 0.1667, 0.1197], ["C", 0.8333, 0.5, 0.1197], ["C", 0.0, 0.8333, 0.1197], ["C", 0.0, 0.3333, 0.1197], ["Si", 0.1667, 0.6667, 0.1596], ["Si", 0.3333, 0.0, 0.1596], ["Si", 0.1667, 0.1667, 0.1596], ["Si", 0.3333, 0.5, 0.1596], ["Si", 0.5, 0.8333, 0.1596], ["Si", 0.5, 0.3333, 0.1596], ["Si", 0.6667, 0.6667, 0.1596], ["Si", 0.8333, 0.0, 0.1596], ["Si", 0.6667, 0.1667, 0.1596], ["Si", 0.8333, 0.5, 0.1596], ["Si", 0.0, 0.8333, 0.1596], ["Si", 0.0, 0.3333, 0.1596], ["C", 1.0, 0.5, 0.1728], ["C", 0.1667, 0.8333, 0.1728], ["C", 0.0, 0.0, 0.1728], ["C", 0.1667, 0.3333, 0.1728], ["C", 0.3333, 0.6667, 0.1728], ["C", 0.3333, 0.1667, 0.1728], ["C", 0.5, 0.5, 0.1728], ["C", 0.6667, 0.8333, 0.1728], ["C", 0.5, 1.0, 0.1728], ["C", 0.6667, 0.3333, 0.1728], ["C", 0.8333, 0.6667, 0.1728], ["C", 0.8333, 0.1667, 0.1728], ["Si", 1.0, 0.5, 0.2128], ["Si", 0.1667, 0.8333, 0.2128], ["Si", 0.0, 0.0, 0.2128], ["Si", 0.1667, 0.3333, 0.2128], ["Si", 0.3333, 0.6667, 0.2128], ["Si", 0.3333, 0.1667, 0.2128], ["Si", 0.5, 0.5, 0.2128], ["Si", 0.6667, 0.8333, 0.2128], ["Si", 0.5, 1.0, 0.2128], ["Si", 0.6667, 0.3333, 0.2128], ["Si", 0.8333, 0.6667, 0.2128], ["Si", 0.8333, 0.1667, 0.2128], ["C", 0.1667, 0.6667, 0.2261], ["C", 0.3333, 0.0, 0.2261], ["C", 0.1667, 0.1667, 0.2261], ["C", 0.3333, 0.5, 0.2261], ["C", 0.5, 0.8333, 0.2261], ["C", 0.5, 0.3333, 0.2261], ["C", 0.6667, 0.6667, 0.2261], ["C", 0.8333, 0.0, 0.2261], ["C", 0.6667, 0.1667, 0.2261], ["C", 0.8333, 0.5, 0.2261], ["C", 0.0, 0.8333, 0.2261], ["C", 0.0, 0.3333, 0.2261], ["H", 0.1667, 0.6667, 0.2487], ["H", 0.3333, 0.0, 0.2487], ["H", 0.1667, 0.1667, 0.2487], ["H", 0.3333, 0.5, 0.2487], ["H", 0.5, 0.8333, 0.2487], ["H", 0.5, 0.3333, 0.2487], ["H", 0.6667, 0.6667, 0.2487], ["H", 0.8333, 0.0, 0.2487], ["H", 0.6667, 0.1667, 0.2487], ["H", 0.8333, 0.5, 0.2487], ["H", 0.0, 0.8333, 0.2487], ["H", 0.0, 0.3333, 0.2487], ["O", 0.1889, 0.8327, 0.6141], ["O", 0.3273, 0.029, 0.7082], ["N", 0.6998, 0.258, 0.9134], ["O", 0.4408, 0.2312, 0.8771], ["O", 0.1646, 0.3832, 0.806], ["Ca", 0.6781, 0.3608, 0.8627], ["Ca", 0.0382, 0.681, 0.8445], ["Al", 0.7353, 0.1296, 0.8928], ["O", 0.8045, 0.6867, 0.721], ["Ca", 0.4861, 0.3005, 0.6509], ["O", 0.3508, 0.3596, 0.7681], ["O", 0.7525, 0.7387, 0.9136], ["Al", 0.756, 0.0129, 0.8158], ["Ca", 0.4133, 0.0031, 0.8738], ["N", 0.636, 0.0471, 0.7204], ["Ca", 0.3546, 0.2637, 0.8372], ["O", 0.0588, 0.2361, 0.754], ["Al", 0.3691, 0.6346, 0.6929], ["N", 0.5775, 0.3506, 0.8075], ["O", 0.0287, 0.5751, 0.6751], ["N", 0.3295, 0.1682, 0.9636], ["O", 0.8485, 0.0631, 0.9103], ["Ca", 0.0025, 0.7065, 0.6425], ["Ca", 0.519, 0.3409, 0.9328], ["O", 0.5936, 0.1908, 0.6773], ["O", 0.0284, 0.8538, 0.6764], ["O", 0.576, 0.4385, 0.7231], ["N", 0.5013, 0.0264, 0.9607], ["O", 0.0085, 0.507, 0.9673], ["O", 0.2445, 0.6436, 0.8405], ["Ca", 0.4506, 0.7253, 0.8647], ["Al", 0.0403, 0.0229, 0.8322], ["Al", 0.3586, 0.5117, 0.626], ["Al", 0.2919, 0.5676, 0.813], ["N", 0.8938, 0.237, 0.6731], ["Al", 0.1737, 0.1598, 0.6325], ["Ca", 0.3948, 0.8683, 0.7477], ["O", 0.8355, 0.6782, 0.965], ["Al", 0.4824, 0.0232, 0.695], ["O", 0.1113, 0.6318, 0.7414], ["N", 0.0505, 0.4222, 0.9158], ["Ca", 0.4133, 0.2247, 0.7376], ["O", 0.4275, 0.0825, 0.7719], ["Al", 0.844, 0.0236, 0.9479], ["Ca", 0.0526, 0.2487, 0.8851], ["Ca", 0.0626, 0.2188, 0.703], ["Al", 0.7424, 0.4996, 0.7045], ["O", 0.1506, 0.1025, 0.8626], ["Al", 0.9996, 0.3547, 0.9509], ["O", 0.4517, 0.5472, 0.8166], ["N", 0.4271, 0.8344, 0.6872], ["Ca", 0.9907, 0.9264, 0.7643], ["Al", 0.8917, 0.847, 0.6986], ["O", 0.1919, 0.3375, 0.6147], ["Al", 0.7559, 0.2222, 0.699], ["N", 0.8316, 0.4013, 0.7197], ["Al", 0.3227, 0.006, 0.948], ["Ca", 0.8038, 0.0257, 0.6451], ["O", 0.3291, 0.6739, 0.9637], ["Al", 0.1799, 0.1863, 0.9494], ["Ca", 0.2621, 0.505, 0.7487], ["N", 0.2392, 0.2617, 0.9144], ["O", 0.1825, 0.487, 0.7048], ["O", 0.5848, 0.9566, 0.8863], ["Al", 0.6089, 0.8687, 0.7041], ["O", 0.6475, 0.3244, 0.6135], ["O", 0.3205, 0.6385, 0.6102], ["Ca", 0.804, 0.1171, 0.7579], ["Al", 0.6754, 0.1955, 0.95], ["O", 0.9722, 0.5495, 0.7991], ["Al", 0.275, 0.0098, 0.7958], ["O", 0.9267, 0.0985, 0.834], ["O", 0.0084, 0.0366, 0.6148], ["N", 0.1629, 0.0964, 0.8002], ["O", 0.9942, 0.4916, 0.6152], ["Ca", 0.7969, 0.8838, 0.877], ["Al", 0.6172, 0.6151, 0.7349], ["N", 0.837, 0.1837, 0.9633], ["O", 0.3223, 0.1706, 0.6133], ["Ca", 0.1682, 0.6671, 0.9305], ["Ca", 0.7773, 0.4548, 0.7701], ["Al", 0.0307, 0.5266, 0.7103], ["O", 0.8029, 0.9373, 0.7849], ["N", 0.6901, 0.8538, 0.962], ["N", 0.8467, 0.2712, 0.8667], ["O", 0.5257, 0.0084, 0.6138], ["O", 0.6667, 0.8344, 0.6144], ["Ca", 0.72, 0.7326, 0.8116], ["Al", 0.6857, 0.6872, 0.9487], ["Ca", 0.993, 0.8322, 0.933], ["O", 0.8937, 0.5501, 0.8791], ["O", 0.1543, 0.8421, 0.7811], ["N", 0.0079, 0.0243, 0.9606], ["O", 0.2907, 0.6682, 0.7827], ["Al", 0.8932, 0.4022, 0.8972], ["O", 0.1754, 0.8432, 0.9646], ["Al", 0.1205, 0.6641, 0.7778], ["O", 0.6504, 0.5954, 0.7714], ["Ca", 0.5123, 0.8487, 0.9333], ["Ca", 0.8049, 0.3777, 0.6474], ["N", 0.5188, 0.5231, 0.9596], ["Ca", 0.3749, 0.8253, 0.6389], ["Ca", 0.9375, 0.3266, 0.8228], ["O", 0.7128, 0.5064, 0.6685], ["O", 0.4995, 0.4946, 0.6117], ["N", 0.715, 0.1493, 0.8004], ["Al", 0.1686, 0.2539, 0.7832], ["O", 0.3923, 0.0489, 0.8255], ["N", 0.214, 0.1749, 0.6694], ["Al", 0.5037, 0.4551, 0.7909], ["O", 0.151, 0.3315, 0.966], ["O", 0.6527, 0.8576, 0.837], ["Al", 0.1704, 0.0145, 0.6906], ["O", 0.9368, 0.8327, 0.8365], ["Ca", 0.1046, 0.4374, 0.6551], ["Al", 0.2611, 0.1324, 0.8941], ["Ca", 0.659, 0.6699, 0.6476], ["N", 0.3889, 0.5561, 0.6612], ["O", 0.6712, 0.3405, 0.9669], ["N", 0.2488, 0.9664, 0.9108], ["N", 0.7522, 0.8701, 0.6827], ["O", 0.8238, 0.6705, 0.614], ["N", 0.4978, 0.6864, 0.7253], ["Al", 0.5527, 0.1643, 0.8027], ["O", 0.0393, 0.9969, 0.719], ["Ca", 0.3175, 0.4958, 0.9319], ["O", 0.3547, 0.6812, 0.9054]]}, "structure_after_r2scan": {"lattice_angstrom": [[9.228, 5.328, 0.0], [-9.228, 5.328, 0.0], [0.0, 0.0, 47.328]], "sites_fractional": [["Si", 0.996, 0.4959, 0.5812], ["Si", 0.1724, 0.8317, 0.5809], ["Si", 0.0005, 0.9989, 0.58], ["Si", 0.1693, 0.3272, 0.5785], ["Si", 0.3287, 0.6588, 0.5771], ["Si", 0.3341, 0.1632, 0.5791], ["Si", 0.5038, 0.4957, 0.5769], ["Si", 0.6594, 0.8247, 0.5811], ["Si", 0.5038, 0.9989, 0.5805], ["Si", 0.6634, 0.3318, 0.5804], ["Si", 0.8318, 0.6647, 0.5808], ["Si", 0.8315, 0.1636, 0.5716], ["C", 0.1627, 0.6612, 0.5661], ["C", 0.3363, 0.9986, 0.5664], ["C", 0.1658, 0.1623, 0.5655], ["C", 0.3328, 0.4938, 0.5648], ["C", 0.4973, 0.8289, 0.5661], ["C", 0.4988, 0.3283, 0.565], ["C", 0.6675, 0.6655, 0.5656], ["C", 0.8303, 0.9945, 0.5669], ["C", 0.6669, 0.1667, 0.5655], ["C", 0.8321, 0.4975, 0.5668], ["C", 0.002, 0.8328, 0.5676], ["C", 0.0021, 0.3309, 0.5669], ["Si", 0.1651, 0.6662, 0.5263], ["Si", 0.3336, 0.9993, 0.5265], ["Si", 0.167, 0.1657, 0.5258], ["Si", 0.3334, 0.4985, 0.5253], ["Si", 0.4991, 0.8323, 0.5263], ["Si", 0.5001, 0.3324, 0.5257], ["Si", 0.6667, 0.6665, 0.5261], ["Si", 0.8323, 0.998, 0.5255], ["Si", 0.6659, 0.1669, 0.5253], ["Si", 0.8332, 0.5002, 0.5267], ["Si", 0.001, 0.8333, 0.5269], ["Si", 0.0009, 0.3339, 0.5254], ["C", 0.1667, 0.5, 0.5126], ["C", 0.3333, 0.8333, 0.5126], ["C", 0.1667, 1.0, 0.5126], ["C", 0.3333, 0.3333, 0.5126], ["C", 0.5, 0.6667, 0.5126], ["C", 0.5, 0.1667, 0.5126], ["C", 0.6667, 0.5, 0.5126], ["C", 0.8333, 0.8333, 0.5126], ["C", 0.6667, 1.0, 0.5126], ["C", 0.8333, 0.3333, 0.5126], ["C", 0.0, 0.6667, 0.5126], ["C", 0.0, 0.1667, 0.5126], ["Si", 0.1667, 0.5, 0.4726], ["Si", 0.3333, 0.8333, 0.4726], ["Si", 0.1667, 1.0, 0.4726], ["Si", 0.3333, 0.3333, 0.4726], ["Si", 0.5, 0.6667, 0.4726], ["Si", 0.5, 0.1667, 0.4726], ["Si", 0.6667, 0.5, 0.4726], ["Si", 0.8333, 0.8333, 0.4726], ["Si", 0.6667, 1.0, 0.4726], ["Si", 0.8333, 0.3333, 0.4726], ["Si", 0.0, 0.6667, 0.4726], ["Si", 0.0, 0.1667, 0.4726], ["C", 0.1667, 0.6667, 0.4593], ["C", 0.3333, 0.0, 0.4593], ["C", 0.1667, 0.1667, 0.4593], ["C", 0.3333, 0.5, 0.4593], ["C", 0.5, 0.8333, 0.4593], ["C", 0.5, 0.3333, 0.4593], ["C", 0.6667, 0.6667, 0.4593], ["C", 0.8333, 0.0, 0.4593], ["C", 0.6667, 0.1667, 0.4593], ["C", 0.8333, 0.5, 0.4593], ["C", 0.0, 0.8333, 0.4593], ["C", 0.0, 0.3333, 0.4593], ["Si", 0.1667, 0.6667, 0.4194], ["Si", 0.3333, 0.0, 0.4194], ["Si", 0.1667, 0.1667, 0.4194], ["Si", 0.3333, 0.5, 0.4194], ["Si", 0.5, 0.8333, 0.4194], ["Si", 0.5, 0.3333, 0.4194], ["Si", 0.6667, 0.6667, 0.4194], ["Si", 0.8333, 0.0, 0.4194], ["Si", 0.6667, 0.1667, 0.4194], ["Si", 0.8333, 0.5, 0.4194], ["Si", 0.0, 0.8333, 0.4194], ["Si", 0.0, 0.3333, 0.4194], ["C", 1.0, 0.5, 0.4062], ["C", 0.1667, 0.8333, 0.4062], ["C", 0.0, 0.0, 0.4062], ["C", 0.1667, 0.3333, 0.4062], ["C", 0.3333, 0.6667, 0.4062], ["C", 0.3333, 0.1667, 0.4062], ["C", 0.5, 0.5, 0.4062], ["C", 0.6667, 0.8333, 0.4062], ["C", 0.5, 1.0, 0.4062], ["C", 0.6667, 0.3333, 0.4062], ["C", 0.8333, 0.6667, 0.4062], ["C", 0.8333, 0.1667, 0.4062], ["Si", 1.0, 0.5, 0.3662], ["Si", 0.1667, 0.8333, 0.3662], ["Si", 0.0, 0.0, 0.3662], ["Si", 0.1667, 0.3333, 0.3662], ["Si", 0.3333, 0.6667, 0.3662], ["Si", 0.3333, 0.1667, 0.3662], ["Si", 0.5, 0.5, 0.3662], ["Si", 0.6667, 0.8333, 0.3662], ["Si", 0.5, 1.0, 0.3662], ["Si", 0.6667, 0.3333, 0.3662], ["Si", 0.8333, 0.6667, 0.3662], ["Si", 0.8333, 0.1667, 0.3662], ["C", 0.1667, 0.6667, 0.3529], ["C", 0.3333, 0.0, 0.3529], ["C", 0.1667, 0.1667, 0.3529], ["C", 0.3333, 0.5, 0.3529], ["C", 0.5, 0.8333, 0.3529], ["C", 0.5, 0.3333, 0.3529], ["C", 0.6667, 0.6667, 0.3529], ["C", 0.8333, 0.0, 0.3529], ["C", 0.6667, 0.1667, 0.3529], ["C", 0.8333, 0.5, 0.3529], ["C", 0.0, 0.8333, 0.3529], ["C", 0.0, 0.3333, 0.3529], ["H", 0.1667, 0.6667, 0.3303], ["H", 0.3333, 0.0, 0.3303], ["H", 0.1667, 0.1667, 0.3303], ["H", 0.3333, 0.5, 0.3303], ["H", 0.5, 0.8333, 0.3303], ["H", 0.5, 0.3333, 0.3303], ["H", 0.6667, 0.6667, 0.3303], ["H", 0.8333, 0.0, 0.3303], ["H", 0.6667, 0.1667, 0.3303], ["H", 0.8333, 0.5, 0.3303], ["H", 0.0, 0.8333, 0.3303], ["H", 0.0, 0.3333, 0.3303], ["Si", 0.0004, 0.5049, 0.0018], ["Si", 0.1662, 0.8347, 0.0007], ["Si", 0.0012, 0.0044, 0.9985], ["Si", 0.1658, 0.3362, 0.002], ["Si", 0.3319, 0.669, 0.9985], ["Si", 0.3354, 0.1702, 1.0], ["Si", 0.502, 0.5045, 0.9965], ["Si", 0.6689, 0.8382, 0.9988], ["Si", 0.4984, 0.0031, 0.9984], ["Si", 0.6664, 0.3378, 0.001], ["Si", 0.8337, 0.6697, 0.0002], ["Si", 0.832, 0.1698, 0.0011], ["C", 0.1677, 0.67, 0.0136], ["C", 0.3332, 0.0016, 0.0133], ["C", 0.1671, 0.1693, 0.0133], ["C", 0.3344, 0.5031, 0.0121], ["C", 0.4999, 0.836, 0.0118], ["C", 0.5003, 0.3382, 0.0129], ["C", 0.6664, 0.6696, 0.0127], ["C", 0.8349, 0.0038, 0.0131], ["C", 0.6651, 0.1685, 0.0134], ["C", 0.8335, 0.5038, 0.0137], ["C", 0.0005, 0.837, 0.0127], ["C", 0.9994, 0.3361, 0.0142], ["Si", 0.1673, 0.6675, 0.0533], ["Si", 0.3337, 0.0001, 0.053], ["Si", 0.1665, 0.1666, 0.0531], ["Si", 0.3344, 0.5008, 0.0526], ["Si", 0.4998, 0.8338, 0.0523], ["Si", 0.4998, 0.3347, 0.0528], ["Si", 0.666, 0.6667, 0.0526], ["Si", 0.8336, 0.0002, 0.053], ["Si", 0.6657, 0.1661, 0.0532], ["Si", 0.833, 0.5008, 0.0534], ["Si", 0.9999, 0.8343, 0.0529], ["Si", 0.9996, 0.3334, 0.0537], ["C", 0.1667, 0.5, 0.0664], ["C", 0.3333, 0.8333, 0.0664], ["C", 0.1667, 1.0, 0.0664], ["C", 0.3333, 0.3333, 0.0664], ["C", 0.5, 0.6667, 0.0664], ["C", 0.5, 0.1667, 0.0664], ["C", 0.6667, 0.5, 0.0664], ["C", 0.8333, 0.8333, 0.0664], ["C", 0.6667, 1.0, 0.0664], ["C", 0.8333, 0.3333, 0.0664], ["C", 0.0, 0.6667, 0.0664], ["C", 0.0, 0.1667, 0.0664], ["Si", 0.1667, 0.5, 0.1064], ["Si", 0.3333, 0.8333, 0.1064], ["Si", 0.1667, 1.0, 0.1064], ["Si", 0.3333, 0.3333, 0.1064], ["Si", 0.5, 0.6667, 0.1064], ["Si", 0.5, 0.1667, 0.1064], ["Si", 0.6667, 0.5, 0.1064], ["Si", 0.8333, 0.8333, 0.1064], ["Si", 0.6667, 1.0, 0.1064], ["Si", 0.8333, 0.3333, 0.1064], ["Si", 0.0, 0.6667, 0.1064], ["Si", 0.0, 0.1667, 0.1064], ["C", 0.1667, 0.6667, 0.1197], ["C", 0.3333, 0.0, 0.1197], ["C", 0.1667, 0.1667, 0.1197], ["C", 0.3333, 0.5, 0.1197], ["C", 0.5, 0.8333, 0.1197], ["C", 0.5, 0.3333, 0.1197], ["C", 0.6667, 0.6667, 0.1197], ["C", 0.8333, 0.0, 0.1197], ["C", 0.6667, 0.1667, 0.1197], ["C", 0.8333, 0.5, 0.1197], ["C", 0.0, 0.8333, 0.1197], ["C", 0.0, 0.3333, 0.1197], ["Si", 0.1667, 0.6667, 0.1596], ["Si", 0.3333, 0.0, 0.1596], ["Si", 0.1667, 0.1667, 0.1596], ["Si", 0.3333, 0.5, 0.1596], ["Si", 0.5, 0.8333, 0.1596], ["Si", 0.5, 0.3333, 0.1596], ["Si", 0.6667, 0.6667, 0.1596], ["Si", 0.8333, 0.0, 0.1596], ["Si", 0.6667, 0.1667, 0.1596], ["Si", 0.8333, 0.5, 0.1596], ["Si", 0.0, 0.8333, 0.1596], ["Si", 0.0, 0.3333, 0.1596], ["C", 1.0, 0.5, 0.1728], ["C", 0.1667, 0.8333, 0.1728], ["C", 0.0, 0.0, 0.1728], ["C", 0.1667, 0.3333, 0.1728], ["C", 0.3333, 0.6667, 0.1728], ["C", 0.3333, 0.1667, 0.1728], ["C", 0.5, 0.5, 0.1728], ["C", 0.6667, 0.8333, 0.1728], ["C", 0.5, 1.0, 0.1728], ["C", 0.6667, 0.3333, 0.1728], ["C", 0.8333, 0.6667, 0.1728], ["C", 0.8333, 0.1667, 0.1728], ["Si", 1.0, 0.5, 0.2128], ["Si", 0.1667, 0.8333, 0.2128], ["Si", 0.0, 0.0, 0.2128], ["Si", 0.1667, 0.3333, 0.2128], ["Si", 0.3333, 0.6667, 0.2128], ["Si", 0.3333, 0.1667, 0.2128], ["Si", 0.5, 0.5, 0.2128], ["Si", 0.6667, 0.8333, 0.2128], ["Si", 0.5, 1.0, 0.2128], ["Si", 0.6667, 0.3333, 0.2128], ["Si", 0.8333, 0.6667, 0.2128], ["Si", 0.8333, 0.1667, 0.2128], ["C", 0.1667, 0.6667, 0.2261], ["C", 0.3333, 0.0, 0.2261], ["C", 0.1667, 0.1667, 0.2261], ["C", 0.3333, 0.5, 0.2261], ["C", 0.5, 0.8333, 0.2261], ["C", 0.5, 0.3333, 0.2261], ["C", 0.6667, 0.6667, 0.2261], ["C", 0.8333, 0.0, 0.2261], ["C", 0.6667, 0.1667, 0.2261], ["C", 0.8333, 0.5, 0.2261], ["C", 0.0, 0.8333, 0.2261], ["C", 0.0, 0.3333, 0.2261], ["H", 0.1667, 0.6667, 0.2487], ["H", 0.3333, 0.0, 0.2487], ["H", 0.1667, 0.1667, 0.2487], ["H", 0.3333, 0.5, 0.2487], ["H", 0.5, 0.8333, 0.2487], ["H", 0.5, 0.3333, 0.2487], ["H", 0.6667, 0.6667, 0.2487], ["H", 0.8333, 0.0, 0.2487], ["H", 0.6667, 0.1667, 0.2487], ["H", 0.8333, 0.5, 0.2487], ["H", 0.0, 0.8333, 0.2487], ["H", 0.0, 0.3333, 0.2487], ["O", 0.1896, 0.8272, 0.6148], ["O", 0.3117, 0.9916, 0.7083], ["N", 0.6884, 0.2381, 0.9127], ["O", 0.4281, 0.2105, 0.8759], ["O", 0.1475, 0.3174, 0.8106], ["Ca", 0.6658, 0.3337, 0.862], ["Ca", 0.0225, 0.6348, 0.8429], ["Al", 0.7316, 0.1133, 0.8927], ["O", 0.7903, 0.6504, 0.7226], ["Ca", 0.478, 0.2813, 0.6519], ["O", 0.3302, 0.3121, 0.7685], ["O", 0.7431, 0.7253, 0.9141], ["Al", 0.7311, 0.9558, 0.8153], ["Ca", 0.4071, 0.9853, 0.8765], ["N", 0.6233, 0.0127, 0.7205], ["Ca", 0.3332, 0.223, 0.8354], ["O", 0.0417, 0.2065, 0.755], ["Al", 0.3581, 0.6002, 0.6924], ["N", 0.5577, 0.2981, 0.8052], ["O", 0.0118, 0.5409, 0.6753], ["N", 0.3261, 0.1634, 0.9639], ["O", 0.8465, 0.0518, 0.9108], ["Ca", 0.0027, 0.6839, 0.642], ["Ca", 0.5137, 0.3338, 0.9329], ["O", 0.5794, 0.159, 0.6784], ["O", 0.0142, 0.8178, 0.6777], ["O", 0.5622, 0.3983, 0.7249], ["N", 0.4966, 0.0187, 0.9612], ["O", 0.0052, 0.4997, 0.9674], ["O", 0.2196, 0.5812, 0.8413], ["Ca", 0.4281, 0.7017, 0.8643], ["Al", 0.0209, 0.9789, 0.8328], ["Al", 0.3529, 0.4979, 0.6259], ["Al", 0.2708, 0.5055, 0.8144], ["N", 0.8829, 0.2071, 0.6736], ["Al", 0.1684, 0.1435, 0.6326], ["Ca", 0.3636, 0.8131, 0.7461], ["O", 0.8327, 0.674, 0.9654], ["Al", 0.4699, 0.9896, 0.6957], ["O", 0.104, 0.6012, 0.7413], ["N", 0.0434, 0.4116, 0.9159], ["Ca", 0.3982, 0.1786, 0.7395], ["O", 0.3981, 0.0212, 0.7727], ["Al", 0.8404, 0.0171, 0.9485], ["Ca", 0.0506, 0.2401, 0.8849], ["Ca", 0.0453, 0.1814, 0.7036], ["Al", 0.7277, 0.4637, 0.7054], ["O", 0.1336, 0.0708, 0.863], ["Al", 0.9941, 0.3466, 0.9511], ["O", 0.434, 0.4905, 0.8176], ["N", 0.4142, 0.7998, 0.6874], ["Ca", 0.9669, 0.8587, 0.7659], ["Al", 0.879, 0.8105, 0.7001], ["O", 0.1865, 0.3265, 0.6149], ["Al", 0.743, 0.1884, 0.6992], ["N", 0.8194, 0.3672, 0.72], ["Al", 0.318, 0.9993, 0.9491], ["Ca", 0.8091, 0.9981, 0.6462], ["O", 0.3242, 0.6677, 0.964], ["Al", 0.1767, 0.1803, 0.9494], ["Ca", 0.2488, 0.4576, 0.7477], ["N", 0.2366, 0.253, 0.914], ["O", 0.1694, 0.4539, 0.7043], ["O", 0.5853, 0.9381, 0.8856], ["Al", 0.5954, 0.8338, 0.7043], ["O", 0.6449, 0.3198, 0.614], ["O", 0.3191, 0.6303, 0.6114], ["Ca", 0.7866, 0.0631, 0.758], ["Al", 0.6691, 0.1854, 0.95], ["O", 0.9482, 0.4873, 0.7983], ["Al", 0.2514, 0.9545, 0.7977], ["O", 0.8968, 0.0426, 0.8353], ["O", 0.0049, 0.0253, 0.6148], ["N", 0.1398, 0.043, 0.7999], ["O", 0.9884, 0.4779, 0.6155], ["Ca", 0.7769, 0.8667, 0.8775], ["Al", 0.6015, 0.5769, 0.7359], ["N", 0.832, 0.1768, 0.9637], ["O", 0.3197, 0.1643, 0.6137], ["Ca", 0.1578, 0.6592, 0.9313], ["Ca", 0.7553, 0.4036, 0.7695], ["Al", 0.0177, 0.4929, 0.7103], ["O", 0.7855, 0.8836, 0.7854], ["N", 0.6874, 0.8474, 0.9625], ["N", 0.8426, 0.2538, 0.8667], ["O", 0.526, 0.008, 0.6139], ["O", 0.6586, 0.8225, 0.6152], ["Ca", 0.7029, 0.6789, 0.8142], ["Al", 0.6813, 0.6792, 0.9493], ["Ca", 0.9878, 0.8287, 0.9332], ["O", 0.8753, 0.5276, 0.879], ["O", 0.1296, 0.7794, 0.7865], ["N", 0.0053, 0.0202, 0.9612], ["O", 0.264, 0.5998, 0.7837], ["Al", 0.8838, 0.3863, 0.897], ["O", 0.1704, 0.8378, 0.9654], ["Al", 0.1007, 0.6064, 0.7787], ["O", 0.6338, 0.5535, 0.7723], ["Ca", 0.506, 0.8379, 0.9344], ["Ca", 0.7957, 0.3523, 0.6479], ["N", 0.5134, 0.5166, 0.96], ["Ca", 0.3819, 0.8221, 0.6382], ["Ca", 0.915, 0.2709, 0.8219], ["O", 0.6976, 0.4761, 0.6698], ["O", 0.4973, 0.4895, 0.6115], ["N", 0.69, 0.0914, 0.8003], ["Al", 0.1474, 0.2033, 0.7834], ["O", 0.373, 0.0024, 0.8269], ["N", 0.1936, 0.1394, 0.67], ["Al", 0.4868, 0.4083, 0.7904], ["O", 0.1477, 0.326, 0.966], ["O", 0.6281, 0.8037, 0.8371], ["Al", 0.1552, 0.9804, 0.6913], ["O", 0.9258, 0.7888, 0.8358], ["Ca", 0.0941, 0.4085, 0.6552], ["Al", 0.252, 0.1173, 0.8939], ["Ca", 0.6537, 0.6452, 0.6473], ["N", 0.3817, 0.5181, 0.6619], ["O", 0.6681, 0.3329, 0.9666], ["N", 0.2433, 0.9575, 0.9123], ["N", 0.7433, 0.8392, 0.684], ["O", 0.8267, 0.6661, 0.6147], ["N", 0.4826, 0.6494, 0.7256], ["Al", 0.5297, 0.11, 0.8025], ["O", 0.0258, 0.9587, 0.7211], ["Ca", 0.3107, 0.4894, 0.9321], ["O", 0.3429, 0.6775, 0.9057]]}, "definitions": "The barrier for holes is the channel's valence edge less the insulator's, and that for electrons is the insulator's conduction edge less the channel's. By our own rule, the glass's valence edge passes over one filled level for every 20 anions, which in oxides usually puts it 0.2 to 0.7 eV under the highest, and with nitrogen can put it further. Its conduction edge passes over up to as many empty levels that are spread over fewer than ten atoms.", "run_times": ["r²SCAN and HSE06 on the channel's crystal (8 atoms): 8 s on 16 vCPUs (Intel Xeon).", "melt, quench and vibrations of the glass with PET-MAD, 6 runs (121 atoms): 930 to 2,177 s each on 4 vCPUs (AMD EPYC, Intel Xeon).", "r²SCAN relaxation of the glass in the DFT code, 6 runs (121 atoms): 100 to 358 s each on 16 vCPUs (AMD EPYC, Intel Xeon).", "levels of the glass in the DFT code, once with HSE06 and twice with dielectric-dependent PBE0, 6 runs (121 atoms): 218 to 533 s each on 16 vCPUs (AMD EPYC, Intel Xeon).", "melt and quench of the insulator on the channel with PET-MAD, 10 runs (295 atoms): 823 to 1,951 s each on 16 vCPUs (AMD EPYC, Intel Xeon).", "r²SCAN relaxation of the stack in the DFT code, 10 runs (391 atoms): 175 to 945 s each on 16 vCPUs (AMD EPYC, Intel Xeon)."]}